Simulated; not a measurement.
{"formula": "Li2VSiO5", "space_group": "P4/nmm", "property": "electric field gradients and quadrupole couplings", "method": {"name": "r²SCAN+U (U = 1 eV on V)", "program": "dft", "known_error": "In our tests on 74 crystals, none a known magnet or with a U, 83 quadrupole couplings lay typically 10% from the measured ones, but small ones can be far off, and in four salts with nearly degenerate d orbitals Fe's Mössbauer splittings were mostly 1.6 to 3 times too large."}, "notes": ["The gradients are for atoms at rest. Vzz is the tensor's principal value of largest size. A coupling is the size of eQVzz/h, for the isotope's tabulated quadrupole moment Q (Stone, IAEA, INDC(NDS)-0833, 2021). A site's number counts its element's sites in the structure's order.", "The gradients are those of the magnetic state, whose order, uneven filling of the orbitals or slight distortion can give a site a gradient or an asymmetry that the structure's symmetry forbids. Where it makes a site's atoms differ, the largest is given. An NQR line leaves out the hyperfine field of that order, which would split it.", "The remaining notes are on the crystal's structure and ground state.", "r²SCAN+U can choose the wrong magnetic order, or give one to a crystal that really has none.", "A U can give moments to a compound with one d electron that really has none, as it does the metal SrVO₃, and VO₂, whose ions really pair."], "caution": "The crystal's structure or ground state is in some doubt; see the notes after the results.", "values": {"sites": {"Li": {"Vzz_1e21_V_per_m2": 0.28, "asymmetry": 0.01, "isotope": "7Li", "quadrupole_coupling_size_MHz": 0.267, "highest_NQR_line_MHz": 0.134}, "V": {"Vzz_1e21_V_per_m2": 11.5, "asymmetry": 0.0, "Vzz_axis": "along c (towards a neighbouring O)", "isotope": "51V", "quadrupole_coupling_size_MHz": 14.4, "highest_NQR_line_MHz": 3.09}, "Si": {"Vzz_1e21_V_per_m2": 0.101, "asymmetry": 0.02}, "O1": {"Vzz_1e21_V_per_m2": -0.66, "asymmetry": 0.01, "isotope": "17O", "quadrupole_coupling_size_MHz": 0.41, "highest_NQR_line_MHz": 0.123}, "O2": {"Vzz_1e21_V_per_m2": 5.93, "asymmetry": 0.79, "isotope": "17O", "quadrupole_coupling_size_MHz": 3.67, "highest_NQR_line_MHz": 1.0}}}, "structure": {"origin_choice": 2, "cell": {"a": 6.339, "c": 4.455}, "sites": [["Li", "4d", 0, 0, 0], ["V", "2c", 0.25, 0.25, 0.4164], ["Si", "2b", 0.75, 0.25, 0.5], ["O", "2c", 0.25, 0.25, 0.784], ["O", "8i", 0.25, 0.5438, 0.2814]], "relaxed_in": "r²SCAN+U (U = 1 eV on V)", "starting_structure": "a measured one from the Crystallography Open Database"}, "ground_state": {"method": "r²SCAN+U", "program": "dft", "energy_above_hull_meV_per_atom": 0, "magnetic_order": "antiferromagnetic"}, "notes_on_the_results": {"notes": ["By Löwdin's projections, V's d orbitals hold 3.21 electrons, and dxy + dx²−y² − (dxz + dyz)/2 − dz² is +0.48, with z along the axis of Vzz. These counts move charge from anions to cations, so they compare only between sites with like neighbours, and to about 0.03 electron. A positive imbalance makes Vzz more positive, but uneven p orbitals, which aren't counted, often outweigh it.", "The remaining notes are on the crystal's structure and ground state.", "The electrons with a U may settle in several states, and this is the lowest that a search found in this cell."]}, "run_times": {"this_property": ["r²SCAN+U single point with electric field gradients (36 atoms, 108 k-points, spin-polarised): 20 s on 16 vCPUs (AMD EPYC).", "r²SCAN+U single point (36 atoms, 108 k-points, spin-polarised): 32 s on 16 vCPUs (AMD EPYC).", "Together these used 14 vCPU-minutes."]}}